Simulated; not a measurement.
{"series": "Mg adatoms at steps of Hf", "what_changes": "the step", "about": "These values are gathered from the members' own records, and the series may have further members that aren't given here. A pair of members is compared in the methods that have both. The methods disagree on it if two put it in opposite orders, each by more than any stated margin, and it's otherwise too close to tell if one is within that margin. Signs are counted likewise. A percentage is null where the mean size is within the margin. Agreement between methods doesn't show that they're right.", "quantities": [{"quantity": "barrier for hopping along the step's foot, in eV", "methods_and_checks": ["Plane-wave PAW in the DFT code. Sites and paths were searched on a learned potential that was corrected to each member's first method, and were converged in every semilocal one, while any hybrid's values are single points. The steps lie only four to six rows apart, and wider terraces weren't tried. That, the slab's thinness and its k-mesh can each move a small value by a large part of itself. A barrier for hopping is the highest saddle on the lowest route that was found from the adatom's lowest site to a copy of it, less that site's energy. Against 5 measured barriers along steps, r²SCAN+rVV10's median error is 35% (0.27 eV), and against 10 measured Ehrlich–Schwoebel barriers it is 0.15 eV (120% of their mean size), with 0.68 eV the worst. PBEsol's are 39% and 136%, and RPBE's 30% and 98%. Always guessing the median measured value would err by 18% and 0.05 eV (44%), so both miss our marks. It was noticed afterwards that one measured descent probably counts from a trap at the step's brink. Counted so, r²SCAN+rVV10's median error falls to 0.10 eV (85%), which still misses. Real steps have kinks, at which descent can be easier."], "members": [{"member": "a B step (with a triangular microfacet) of Hf(0001)", "note": "Its own record lists a doubt.", "PBEsol": 0.254, "r²SCAN+rVV10": 0.315, "RPBE": 0.284}, {"member": "an A step (with a square microfacet) of Hf(0001)", "note": "Its own record lists a doubt.", "PBEsol": 0.244, "r²SCAN+rVV10": 0.265, "RPBE": 0.252}], "agreement": {"margin": 0.02, "all methods": {"on_each_member's_sign": {"agree": 2, "disagree": 0}, "on_each_pair's_order": {"agree": 0, "disagree": 0, "too_close_to_tell": 1}}, "r²SCAN+rVV10 against PBEsol": {"on_each_member's_sign": {"agree": 2, "disagree": 0}, "on_each_pair's_order": {"agree": 0, "disagree": 0, "too_close_to_tell": 1}, "mean_difference": 0.041, "mean_absolute_difference_as_percent_of_the_mean_size": 16.5, "mean_absolute_difference_in_changes_between_members_as_percent_of_their_mean_size": null}, "RPBE against PBEsol": {"on_each_member's_sign": {"agree": 2, "disagree": 0}, "on_each_pair's_order": {"agree": 0, "disagree": 0, "too_close_to_tell": 1}, "mean_difference": 0.019, "mean_absolute_difference_as_percent_of_the_mean_size": 7.6, "mean_absolute_difference_in_changes_between_members_as_percent_of_their_mean_size": null}}}, {"quantity": "Ehrlich–Schwoebel barrier, by a hop, in eV", "methods_and_checks": ["Plane-wave PAW in the DFT code. Sites and paths were searched on a learned potential that was corrected to each member's first method, and were converged in every semilocal one, while any hybrid's values are single points. The steps lie only four to six rows apart, and wider terraces weren't tried. That, the slab's thinness and its k-mesh can each move a small value by a large part of itself. An Ehrlich–Schwoebel barrier is the descent's saddle less that of the terrace's hop. Against 5 measured barriers along steps, r²SCAN+rVV10's median error is 35% (0.27 eV), and against 10 measured Ehrlich–Schwoebel barriers it is 0.15 eV (120% of their mean size), with 0.68 eV the worst. PBEsol's are 39% and 136%, and RPBE's 30% and 98%. Always guessing the median measured value would err by 18% and 0.05 eV (44%), so both miss our marks. It was noticed afterwards that one measured descent probably counts from a trap at the step's brink. Counted so, r²SCAN+rVV10's median error falls to 0.10 eV (85%), which still misses. Real steps have kinks, at which descent can be easier."], "members": [{"member": "a B step (with a triangular microfacet) of Hf(0001)", "note": "Its own record lists a doubt.", "PBEsol": 0.667, "r²SCAN+rVV10": 0.689, "RPBE": 0.614}, {"member": "an A step (with a square microfacet) of Hf(0001)", "note": "Its own record lists a doubt.", "PBEsol": 0.712, "r²SCAN+rVV10": 0.678, "RPBE": 0.633}], "agreement": {"margin": 0.02, "all methods": {"on_each_member's_sign": {"agree": 2, "disagree": 0}, "on_each_pair's_order": {"agree": 0, "disagree": 0, "too_close_to_tell": 1}}, "r²SCAN+rVV10 against PBEsol": {"on_each_member's_sign": {"agree": 2, "disagree": 0}, "on_each_pair's_order": {"agree": 0, "disagree": 0, "too_close_to_tell": 1}, "mean_difference": -0.006, "mean_absolute_difference_as_percent_of_the_mean_size": 4.1, "mean_absolute_difference_in_changes_between_members_as_percent_of_their_mean_size": 124.4}, "RPBE against PBEsol": {"on_each_member's_sign": {"agree": 2, "disagree": 0}, "on_each_pair's_order": {"agree": 0, "disagree": 0, "too_close_to_tell": 1}, "mean_difference": -0.066, "mean_absolute_difference_as_percent_of_the_mean_size": 9.6, "mean_absolute_difference_in_changes_between_members_as_percent_of_their_mean_size": 57.8}}}, {"quantity": "Ehrlich–Schwoebel barrier, by exchange, in eV", "methods_and_checks": ["Plane-wave PAW in the DFT code. Sites and paths were searched on a learned potential that was corrected to each member's first method, and were converged in every semilocal one, while any hybrid's values are single points. The steps lie only four to six rows apart, and wider terraces weren't tried. That, the slab's thinness and its k-mesh can each move a small value by a large part of itself. An Ehrlich–Schwoebel barrier is the descent's saddle less that of the terrace's hop. Against 5 measured barriers along steps, r²SCAN+rVV10's median error is 35% (0.27 eV), and against 10 measured Ehrlich–Schwoebel barriers it is 0.15 eV (120% of their mean size), with 0.68 eV the worst. PBEsol's are 39% and 136%, and RPBE's 30% and 98%. Always guessing the median measured value would err by 18% and 0.05 eV (44%), so both miss our marks. It was noticed afterwards that one measured descent probably counts from a trap at the step's brink. Counted so, r²SCAN+rVV10's median error falls to 0.10 eV (85%), which still misses. Real steps have kinks, at which descent can be easier."], "members": [{"member": "a B step (with a triangular microfacet) of Hf(0001)", "note": "Its own record lists a doubt.", "PBEsol": 0.838, "r²SCAN+rVV10": 0.89, "RPBE": 0.838}, {"member": "an A step (with a square microfacet) of Hf(0001)", "note": "Its own record lists a doubt.", "PBEsol": 1.16, "r²SCAN+rVV10": 1.238, "RPBE": 1.134}], "agreement": {"margin": 0.02, "all methods": {"on_each_member's_sign": {"agree": 2, "disagree": 0}, "on_each_pair's_order": {"agree": 1, "disagree": 0}}, "r²SCAN+rVV10 against PBEsol": {"on_each_member's_sign": {"agree": 2, "disagree": 0}, "on_each_pair's_order": {"agree": 1, "disagree": 0}, "mean_difference": 0.065, "mean_absolute_difference_as_percent_of_the_mean_size": 6.5, "mean_absolute_difference_in_changes_between_members_as_percent_of_their_mean_size": 8.1}, "RPBE against PBEsol": {"on_each_member's_sign": {"agree": 2, "disagree": 0}, "on_each_pair's_order": {"agree": 1, "disagree": 0}, "mean_difference": -0.013, "mean_absolute_difference_as_percent_of_the_mean_size": 1.3, "mean_absolute_difference_in_changes_between_members_as_percent_of_their_mean_size": 8.1}}}, {"quantity": "energy at the step's foot, from the terrace, in eV", "methods_and_checks": ["Plane-wave PAW in the DFT code. Sites and paths were searched on a learned potential that was corrected to each member's first method, and were converged in every semilocal one, while any hybrid's values are single points. The steps lie only four to six rows apart, and wider terraces weren't tried. That, the slab's thinness and its k-mesh can each move a small value by a large part of itself. It is negative where the step's foot binds the adatom more strongly than the terrace does. It wasn't checked against measurements."], "members": [{"member": "a B step (with a triangular microfacet) of Hf(0001)", "note": "Its own record lists a doubt.", "PBEsol": -0.323, "r²SCAN+rVV10": -0.352, "RPBE": -0.275}, {"member": "an A step (with a square microfacet) of Hf(0001)", "note": "Its own record lists a doubt.", "PBEsol": -0.376, "r²SCAN+rVV10": -0.391, "RPBE": -0.326}], "agreement": {"margin": 0.02, "all methods": {"on_each_member's_sign": {"agree": 2, "disagree": 0}, "on_each_pair's_order": {"agree": 1, "disagree": 0}}, "r²SCAN+rVV10 against PBEsol": {"on_each_member's_sign": {"agree": 2, "disagree": 0}, "on_each_pair's_order": {"agree": 1, "disagree": 0}, "mean_difference": -0.022, "mean_absolute_difference_as_percent_of_the_mean_size": 6.3, "mean_absolute_difference_in_changes_between_members_as_percent_of_their_mean_size": 26.4}, "RPBE against PBEsol": {"on_each_member's_sign": {"agree": 2, "disagree": 0}, "on_each_pair's_order": {"agree": 1, "disagree": 0}, "mean_difference": 0.049, "mean_absolute_difference_as_percent_of_the_mean_size": 14.0, "mean_absolute_difference_in_changes_between_members_as_percent_of_their_mean_size": 3.8}}}, {"quantity": "adsorption energy at the step's foot, in eV", "methods_and_checks": ["Plane-wave PAW in the DFT code. Sites and paths were searched on a learned potential that was corrected to each member's first method, and were converged in every semilocal one, while any hybrid's values are single points. The steps lie only four to six rows apart, and wider terraces weren't tried. That, the slab's thinness and its k-mesh can each move a small value by a large part of itself. An adsorption energy is from the clean slab and the free atom, and is negative where the atom binds. Against 26 measured adsorption energies of metal atoms, nearly all on metals, r²SCAN+rVV10's median error is 26% (0.53 eV; always guessing the measured median gives 15%), and it binds too strongly in 21. That misses our mark of 10%."], "members": [{"member": "a B step (with a triangular microfacet) of Hf(0001)", "note": "Its own record lists a doubt.", "PBEsol": -2.321, "r²SCAN+rVV10": -2.484, "RPBE": -1.874}, {"member": "an A step (with a square microfacet) of Hf(0001)", "note": "Its own record lists a doubt.", "PBEsol": -2.372, "r²SCAN+rVV10": -2.548, "RPBE": -1.91}], "agreement": {"margin": 0.02, "all methods": {"on_each_member's_sign": {"agree": 2, "disagree": 0}, "on_each_pair's_order": {"agree": 1, "disagree": 0}}, "r²SCAN+rVV10 against PBEsol": {"on_each_member's_sign": {"agree": 2, "disagree": 0}, "on_each_pair's_order": {"agree": 1, "disagree": 0}, "mean_difference": -0.169, "mean_absolute_difference_as_percent_of_the_mean_size": 7.2, "mean_absolute_difference_in_changes_between_members_as_percent_of_their_mean_size": 25.5}, "RPBE against PBEsol": {"on_each_member's_sign": {"agree": 2, "disagree": 0}, "on_each_pair's_order": {"agree": 1, "disagree": 0}, "mean_difference": 0.455, "mean_absolute_difference_as_percent_of_the_mean_size": 19.4, "mean_absolute_difference_in_changes_between_members_as_percent_of_their_mean_size": 29.4}}}]}